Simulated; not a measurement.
{"formula": "AsI3", "space_group": "R-3", "property": "relaxed structure and ground state", "method": {"name": "r²SCAN+D4", "program": "dft", "in_general": "The crystal is relaxed with density functional theory in a plane-wave PAW code, using r²SCAN+D4, with spin. That is r²SCAN, a meta-GGA functional, with the D4 correction for dispersion forces. DFT starts from a learned potential's guess (PET-MAD or PET-OMat) where that lies near the starting structure, and from the starting structure too where the guess goes far. A few collinear magnetic orders are tried wherever a moment survives, and the relaxation keeps the starting symmetry unless such an order lowers it. All this is at 0 K, for perfectly ordered crystals, without zero-point energy, spin–orbit coupling or a Hubbard U. D4 adds an attraction between pairs of atoms, whose strength goes by their elements, their numbers of neighbours and their estimated charges, and a term for triples. For many elements the pairs' strength can change abruptly with the number of neighbours, which put steps of up to 40 meV per atom in the energies of their measured crystals as we scaled the cells. Such steps turned up with Be, Na, Mg, K, Ca, Cr, Mn, Fe, Co, Ni, Rb, Sr, Tc, Ru, Pd, In, Sn, Cs, Ba, Eu, Re, Os, Tl and Pb, though seldom with some of them. Smaller ones, of up to about 7 meV per atom, also turned up with some of the other elements, most often Mo and W.", "caveats": ["Spin–orbit coupling, which is left out, may narrow this gap. In our tests on 207 iodides, pooled over methods from PBE and r²SCAN to hybrids and G₀W₀, it took 0.2 eV off the gap in the median, and up to 0.5."]}, "structure": {"cell": {"a": 7.238, "c": 20.978}, "sites": [["As", "6c", 0, 0, 0.1887], ["I", "18f", 0.0049, 0.3215, 0.7495]], "relaxed_in": "r²SCAN+D4", "starting_structure": "a measured one from the Crystallography Open Database", "before_relaxation": {"space_group": "R-3", "cell": {"a": 7.208, "c": 21.436}, "sites": [["As", "6c", 0, 0, 0.1985], ["I", "18f", 0, 0.3182, 0.7489]]}}, "values": {"volume_Å3_per_atom": 39.66, "density_g_per_cm3": 4.77, "formation_energy_eV_per_atom": -0.199, "band_gap_eV": 2.39, "least_direct_gap_eV": 2.46, "magnetic_order": "none"}, "measured": ["Measured at an unlisted temperature: a = 7.208 Å and c = 21.436 Å (Trotter, Zeitschrift für Kristallographie 121, 81, 1965; COD 9008097). The relaxed volume is 1.3% smaller. In the measured cell, the relaxed fractional coordinates put every atom within 0.21 Å of its measured place."], "notes_on_the_results": {"notes": ["Relaxed AsI₃: space group R-3, 8 atoms in the primitive cell, 39.66 Å³ per atom, 4.77 g/cm³", "Neighbours: As has 3 I at 2.65 Å [AsI₃ trigonal pyramid]. I has 1 As at 2.65 Å.", "The strongest bonds, judged by their lengths, form separate AsI₃ groups, and the shortest contact between those is As–I at 3.30 Å.", "Formation energy: −0.199 eV per atom, from grey As (space group R-3m) and solid I₂ (space group Cmce).", "Magnetism: no moments survive from a start with parallel spins.", "Band gap (r²SCAN+D4): 2.39 eV, indirect, from a point near k = (0.17, −0.08, 0.95) to a point near k = (0, 0, 0.5). At their nearest, the two edges' k-points lie 0.20 Å⁻¹ apart. The least direct gap is 2.46 eV, at a point near k = (0, 0, 0.8). Spin–orbit coupling, which is left out, may narrow this gap. In our tests on 207 iodides, pooled over methods from PBE and r²SCAN to hybrids and G₀W₀, it took 0.2 eV off the gap in the median, and up to 0.5. Here k is in the reciprocal axes of the conventional cell."]}, "run_times": {"this_calculation": ["r²SCAN+D4 single point (8 atoms, 32 k-points, spin-polarised): 24 s on 4 vCPUs (Intel Xeon).", "r²SCAN+D4 relaxation (8 atoms, 32 k-points, 9 steps): 34 s on 4 vCPUs (AMD EPYC).", "r²SCAN+D4 relaxation (8 atoms, 5×5×5 k-mesh, 6 steps): 17 s on 16 vCPUs (AMD EPYC).", "r²SCAN+D4 single point with band energies, 3 runs (8 atoms, 50 k-points): from 9 s (bands at 15 k-points) to 23 s (bands at 25 k-points) on 4 vCPUs (Intel Xeon), summing to 50 s.", "Together these used 12 vCPU-minutes."]}}